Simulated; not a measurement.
{"formula": "C15H14N2OS2", "space_group": "P-1", "property": "band gap", "method": {"name": "HSE06, without phonons or spin–orbit coupling, but for the values that name the coupling", "program": "dft", "known_error": ""}, "notes": ["Coordinates of k are in the reciprocal axes of the conventional cell."], "values": {"band_gap_eV": 2.95, "gap_type": "direct", "valence_top_at": "zone-boundary point k = (0.5, 0, −0.5)", "conduction_bottom_at": "zone-boundary point k = (0.5, 0, −0.5)", "least_direct_gap_eV": 2.95, "band_gap_with_spin_orbit_eV": 2.95}, "structure": {"cell": {"a": 5.794, "b": 9.259, "c": 13.062, "alpha": 95.84, "beta": 91.79, "gamma": 91.66}, "sites": [["C", "2i", 0.0115, 0.2516, 0.0981], ["C", "2i", 0.0382, 0.0864, 0.7165], ["C", "2i", 0.0689, 0.5465, 0.1648], ["C", "2i", 0.1107, 0.5338, 0.7989], ["C", "2i", 0.1029, 0.8108, 0.4684], ["C", "2i", 0.1176, 0.2267, 0.5739], ["C", "2i", 0.1407, 0.6816, 0.8323], ["C", "2i", 0.1646, 0.3845, 0.4045], ["C", "2i", 0.1862, 0.1744, 0.667], ["C", "2i", 0.1823, 0.95, 0.3259], ["C", "2i", 0.1917, 0.3326, 0.062], ["C", "2i", 0.2204, 0.4796, 0.0955], ["C", "2i", 0.2504, 0.8985, 0.418], ["C", "2i", 0.3242, 0.7638, 0.7848], ["C", "2i", 0.4145, 0.0184, 0.1833], ["H", "2i", 0.0054, 0.8638, 0.9263], ["H", "2i", 0.0073, 0.4418, 0.4235], ["H", "2i", 0.0915, 0.049, 0.7891], ["H", "2i", 0.0921, 0.6612, 0.1898], ["H", "2i", 0.1217, 0.289, 0.3507], ["H", "2i", 0.1639, 0.7711, 0.5391], ["H", "2i", 0.2279, 0.4843, 0.7435], ["H", "2i", 0.2842, 0.4554, 0.3687], ["H", "2i", 0.3087, 0.28, 0.0078], ["H", "2i", 0.356, 0.2044, 0.7015], ["H", "2i", 0.3605, 0.5436, 0.0675], ["H", "2i", 0.3842, 0.8974, 0.9213], ["H", "2i", 0.4236, 0.9237, 0.4495], ["H", "2i", 0.4208, 0.1276, 0.3231], ["O", "2i", 0.382, 0.729, 0.6961], ["N", "2i", 0.3397, 0.0413, 0.2792], ["N", "2i", 0.4229, 0.8822, 0.845], ["S", "2i", 0.3184, 0.3366, 0.5171], ["S", "2i", 0.3293, 0.8777, 0.0981]], "relaxed_in": "r²SCAN+rVV10", "starting_structure": "a measured one from the Crystallography Open Database"}, "ground_state": {"method": "r²SCAN+rVV10", "program": "dft", "energy_above_hull_meV_per_atom": 176, "band_gap_eV": 2.22, "magnetic_order": "none"}, "notes_on_the_results": {"notes": ["The valence bands are as high at the zone-boundary point k = (0.5, −0.5, 0), to within 0.01 eV.", "Spin–orbit coupling doesn't change the gap in r²SCAN on this structure, and so is taken not to change HSE06's.", "The remaining notes are on the crystal's structure and ground state.", "Its volume ends 7% smaller than in the measured structure from which it began. The calculation leaves out thermal and zero-point expansion."]}, "run_times": {"this_property": ["HSE06 single point with band energies (68 atoms, 16 k-points, bands at 5 k-points): 1.7 min on 32 vCPUs (Intel Xeon).", "r²SCAN single point, 2 runs (68 atoms): 5 s (16 k-points) and 43 s (60 k-points) on 16 vCPUs.", "r²SCAN single point with band energies, 3 runs (68 atoms, 16 k-points): from 12 s (bands at 47 k-points) to 37 s (bands at 45 k-points) on 16 vCPUs, summing to 68 s.", "r²SCAN+SOC single point with band energies (68 atoms, 16 k-points, with a search for the band edges over many further k-points): 17 s on 16 vCPUs (AMD EPYC).", "Together these used 89 vCPU-minutes.", "Of these, the runs added for a study of the band edges with spin–orbit coupling (methods run: r²SCAN, r²SCAN+SOC) used 35 vCPU-minutes.", "A calculation may also rest on runs that weren't added for it."]}}